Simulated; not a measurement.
{"formula": "Hg2GeI6", "space_group": "C2/m", "property": "Bader charges", "method": {"name": "r²SCAN+rVV10, with Bader's analysis of the density", "program": "our DFT code", "known_error": "In our tests on over 100 crystals, our DFT code's and VASP's mean charges of an element differed by 0.01 e in the median, and by about 0.3 e at most, in perchlorates, where our DFT code's match a calculation with all the electrons."}, "notes": ["Sites are numbered by element in the order of the structure's list, and are given only where an element's atoms differ by 0.05 e or more.", "A Bader charge is not an oxidation state: in a salt it's usually smaller, and in an alloy it also counts how the atoms share the space.", "Our own script averages the atoms' charges, and gives any maximum of the density on a bond between two like atoms of a non-metal or metalloid to those atoms.", "The values leave out spin–orbit coupling.", "The remaining notes are on the crystal's structure and ground state.", "The gap of a halide in r²SCAN+rVV10 is typically 25 to 35% too narrow, by our tests.", "With spin–orbit coupling a gap in r²SCAN+rVV10 is usually too narrow, so it needn't be nearer the real one than the gap without."], "values": {"mean_charges_e": {"Hg": 0.44, "Ge": 0.76, "I": -0.28}, "charges_of_unlike_sites_e": {"I1": -0.28, "I2": -0.22, "I3": -0.33}, "mean_basin_volumes_Å3": {"Hg": 27.8, "Ge": 19.7, "I": 44.8}}, "structure": {"cell": {"a": 14.452, "b": 4.366, "c": 12.112, "beta": 115.65}, "sites": [["Hg", "4i", 0.1542, 0, 0.7191], ["Ge", "2a", 0, 0, 0], ["I", "4i", 0.0269, 0, 0.2578], ["I", "4i", 0.3307, 0, 0.4205], ["I", "4i", 0.3414, 0, 0.9473]], "relaxed_in": "r²SCAN+rVV10", "starting_structure": "a calculated one from the Alexandria database"}, "ground_state": {"method": "r²SCAN+rVV10", "program": "our DFT code", "energy_above_hull_meV_per_atom": 35, "magnetic_order": "none"}, "run_times": {"this_property": ["Our DFT code, r²SCAN+rVV10 single point with Bader charges (9 atoms, 120 k-points): 31 s on 4 vCPUs (Intel Xeon)."]}}